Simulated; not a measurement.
{"formula": "YPdAl3", "space_group": "P2_1/m", "property": "optical response and colour of a metal", "method": {"name": "r²SCAN", "program": "dft", "known_error": "In our tests on 21 metals, its reflectance near 633 nm missed the measured one by 4 percentage points in the median, but by 19 to 28 in copper, TiN and AuAl₂, and in an earlier test by 38 in VN."}, "notes": ["The spectrum is that of independent particles, without local fields or spin–orbit coupling. The free electrons' damping isn't calculated, but taken as 0.1 eV. The transitions between bands are smeared by 0.1 eV, and their lifetimes, which would smooth peaks and dips, are left out.", "A reflectance is a flat surface's at normal incidence, and the colour is that of its mirror reflection in daylight. They and ε are means over polarisations. The film is free-standing and has that mean ε, and the sunlight is AM1.5G. The sphere is far smaller than the wavelength, and a value for a range is a mean over photon energy.", "The lowest plasmon is taken as the first energy at which ε₁ rises through zero with an ε₂ under 2, or under 5 if that zero is sharp. The strongest peak of energy loss can lie far higher. Over 8 eV ε₁ often grazes zero, so the plasmon can be many eV wide, and another zero could have counted. Its energy hasn't been tested against measurement."], "caution": "The crystal's structure or ground state is in some doubt; see the notes after the results.", "structure": {"cell": {"a": 6.768, "b": 4.173, "c": 6.846, "beta": 105.09}, "sites": [["Y", "2e", 0.193, 0.25, 0.1735], ["Pd", "2e", 0.4525, 0.25, 0.7377], ["Al", "2e", 0.076, 0.25, 0.6453], ["Al", "2e", 0.6609, 0.25, 0.4833], ["Al", "2e", 0.6751, 0.25, 0.0986]], "relaxed_in": "r²SCAN", "starting_structure": "a calculated one from the Alexandria database"}, "values": {"unscreened_plasma_energy_of_free_electrons_eV": 4.53, "least_unscreened_plasma_energy_over_polarisations_eV": 3.07, "polarisation_of_plasmon_and_onset": "in the direction in which the crystal conducts best", "lowest_plasmon_eV": 15.01, "interband_onset_eV": null, "reflectance_percent": {"450 nm": 51, "550 nm": 57, "633 nm": 57, "650 nm": 56}, "permittivity_at_633_nm": {"ε1": -0.8, "ε2": 23}, "interband_ε2": {"0.5 eV": 50, "0.75 eV": 42, "1 eV": 30, "1.25 eV": 25, "1.5 eV": 22, "2 eV": 23, "3 eV": 14, "5 eV": 7.2}, "plasmonic_quality_−ε1/ε2_at_633_nm": 0.03, "colour_CIELAB": {"L*": 80, "a*": 0, "b*": 4, "C*": 4}, "sunlight_absorbed_by_an_opaque_piece_percent": 40, "daylight_through_a_10_nm_film_percent": 23, "width_of_hyperbolic_range_eV": 0.0, "absorption_of_a_small_sphere_in_water_um2_per_um3": {"400 to 700 nm": 15, "700 to 1350 nm": 5.9}, "mean_interband_ε2_from_800_to_2500_nm": 32}, "ground_state": {"method": "r²SCAN", "program": "dft", "energy_above_hull_meV_per_atom": 56, "magnetic_order": "none"}, "notes_on_the_results": {"notes": ["The free electrons' plasma energy is 4.53 eV (6.0 along b, 4.0 at 41° from a and 3.1 at 26° from c). The plasmon is given for light polarised in the direction in which the crystal conducts best. That polarisation's ε₁ first rises through zero at 1.62 eV, but with an ε₂ of 17 that is too damped to count as a plasmon. The lowest zero that is sharp, or has little loss, is the plasmon at 15.01 eV.", "For light polarised in the direction in which the crystal conducts best, the ε₂ of the transitions between bands is already over 1 at 0.3 eV, the lowest energy that is looked at, so no onset is given. A clear window, in which it stays under 1 just above the plasmon, is looked for only where the plasmon lies under 5 eV.", "At 633 nm, by axis, ε is −3.5 + 24i at 7° from c, −1.6 + 19i along b and 2.7 + 27i nearly perpendicular to the bc plane. Depending on the polarisation, the reflectance runs from 54 to 59%, a contrast of 4 points by the unrounded values.", "The absorption of a small sphere of it in water has no strong, clear peak between 0.5 and 5 eV, but rises to 73 μm² per μm³ by 5 eV. The sphere's plasmon needs ε₁ near −3.5 and a small ε₂.", "From 0.87 eV to 2.04 eV, ε₁ is negative for one polarisation and positive for another, and that is the widest of several such stretches. But to count as hyperbolic it has to be larger in size than ε₂ in both, and no such range is 0.05 eV wide. Within that stretch it comes nearest at 1.12 eV, where ε is −16 + 18i along b and 6.0 + 36i at 30° from c.", "The remaining notes are on the crystal's structure and ground state.", "Another structure of this formula, one built by analogy with a form of YNiAl₃, in space group Pnma, lies 13 meV per atom below the crystal."]}, "run_times": {"this_property": ["r²SCAN single point with independent-particle optics (10 atoms, 320 k-points, 160-point k-mesh for the optics, 115 bands, k·p interpolation between the k-points): 2.4 min on 4 vCPUs (Intel Xeon)."]}}